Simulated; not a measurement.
{"formula": "AgInSeS", "space_group": "Cc", "property": "Raman spectrum", "method": {"name": "harmonic modes at Γ, from force constants by displacements in r²SCAN+rVV10, and Born charges and Raman tensors by perturbation theory in r²SCAN, with Placzek's formula for a powder's areas at 532 nm and 300 K, off resonance", "program": "The DFT code, with our own scripts for the modes, their symmetries and their areas", "known_error": "In our tests on 40 insulators, half of 110 measured Raman lines were met within 1.4%, and nine in ten within 7%."}, "notes": ["Strongest means of largest area. Widths aren't calculated, and a narrow line may stand taller.", "Only a few kinds of bond are examined in naming a mode's motion, so it may also stretch others.", "The remaining notes are on the crystal's structure and ground state.", "r²SCAN+rVV10 puts Cu's and Ag's filled d levels too high, so such a compound's gap is typically 0.6 to 1.1 eV too narrow, and can close."], "caution": "Some of these results are doubtful; see the notes after them.", "structure": {"cell": {"a": 8.453, "b": 8.481, "c": 7.111, "beta": 126.01}, "sites": [["Ag", "4a", 0, 0.1519, 0], ["In", "4a", 0.0113, 0.3753, 0.504], ["Se", "4a", 0.1328, 0.1187, 0.746], ["S", "4a", 0.1329, 0.3884, 0.2602]], "relaxed_in": "r²SCAN+rVV10", "starting_structure": "a calculated one from the Open Quantum Materials Database"}, "values": {"lines_allowed_by_symmetry": 21, "strongest_line_cm-1": null, "strongest_line_percent_of_area": null, "strongest_line_efficiency_1e-9_per_cm_per_sr": null, "total_efficiency_1e-9_per_cm_per_sr": null, "lines": [{"frequency_cm-1": 22, "symmetry": "A″", "area_percent_of_strongest": null, "kinetic_energy_and_motion": "Ag 70%, Se 15%"}, {"frequency_cm-1": 29, "symmetry": "A′", "area_percent_of_strongest": null, "kinetic_energy_and_motion": "Ag 72%"}, {"frequency_cm-1": 48, "symmetry": "A′", "area_percent_of_strongest": null, "kinetic_energy_and_motion": "Ag 53%, In 33%"}, {"frequency_cm-1": 53, "symmetry": "A″", "area_percent_of_strongest": null, "kinetic_energy_and_motion": "Ag 73%, In 16%"}, {"frequency_cm-1": 66, "symmetry": "A′", "area_percent_of_strongest": null, "kinetic_energy_and_motion": "In 58%, Ag 25%"}, {"frequency_cm-1": 67, "symmetry": "A″", "area_percent_of_strongest": null, "kinetic_energy_and_motion": "In 54%, Ag 27%"}, {"frequency_cm-1": 109, "symmetry": "A″", "area_percent_of_strongest": null, "kinetic_energy_and_motion": "Ag 43%, In 35%, Se 22%"}, {"frequency_cm-1": 113, "symmetry": "A′", "area_percent_of_strongest": null, "kinetic_energy_and_motion": "Ag 46%, In 36%"}, {"frequency_cm-1": 139, "symmetry": "A″", "area_percent_of_strongest": null, "kinetic_energy_and_motion": "In 64%, Ag 27%"}, {"frequency_cm-1": 142, "symmetry": "A′", "area_percent_of_strongest": null, "kinetic_energy_and_motion": "Se 71%, Ag 24%"}, {"frequency_cm-1": 154, "symmetry": "A″", "area_percent_of_strongest": null, "kinetic_energy_and_motion": "Se 79%, Ag 20%"}, {"frequency_cm-1": 188, "symmetry": "A′", "area_percent_of_strongest": null, "kinetic_energy_and_motion": "Se 66%, In 29%"}, {"frequency_cm-1": 203, "symmetry": "A″", "area_percent_of_strongest": null, "kinetic_energy_and_motion": "Se 69%, In 30%"}, {"frequency_cm-1": 205, "symmetry": "A′", "area_percent_of_strongest": null, "kinetic_energy_and_motion": "Se 45%, In 27%, S 22%"}, {"frequency_cm-1": 208, "symmetry": "A″", "area_percent_of_strongest": null, "kinetic_energy_and_motion": "Se 62%, In 34%"}, {"frequency_cm-1": 229, "symmetry": "A″", "area_percent_of_strongest": null, "kinetic_energy_and_motion": "S 89%; stretches Ag–S"}, {"frequency_cm-1": 233, "symmetry": "A′", "area_percent_of_strongest": null, "kinetic_energy_and_motion": "S 61%, Se 22%; stretches Ag–S"}, {"frequency_cm-1": 274, "symmetry": "A′", "area_percent_of_strongest": null, "kinetic_energy_and_motion": "S 84%; stretches In–S and Ag–S"}, {"frequency_cm-1": 289, "symmetry": "A″", "area_percent_of_strongest": null, "kinetic_energy_and_motion": "S 83%; stretches In–S and Ag–S"}, {"frequency_cm-1": 311, "symmetry": "A′", "area_percent_of_strongest": null, "kinetic_energy_and_motion": "S 85%; stretches In–S"}, {"frequency_cm-1": 319, "symmetry": "A″", "area_percent_of_strongest": null, "kinetic_energy_and_motion": "S 92%; stretches In–S"}], "optical_modes_by_where_symmetry_allows_them": {"Raman and infrared": "10A′ + 11A″"}, "mean_electronic_permittivity": 7.41}, "ground_state": {"method": "r²SCAN+rVV10", "program": "dft", "energy_above_hull_meV_per_atom": 5, "magnetic_order": "none"}, "notes_on_the_results": {"notes": ["In r²SCAN+rVV10 the least direct gap is only 0.61 eV, under our limit of 0.7 eV, below which a response of third order depends strongly on the gap, and may not be converged. So the lines' areas are unsettled, and nothing that rests on them counts as a value.", "Its lines under 50 cm⁻¹ aren't counted among the strongest, in the shares or in the efficiencies. They lie close to the laser's own line, and their areas go nearly as the inverse square of an unsure frequency. As calculated, and in percent of the strongest line above 50 cm⁻¹, those areas are 3 at 22, 21 at 29 and 8 at 48 cm⁻¹.", "By the unsettled areas, the line of largest area above 50 cm⁻¹, at 188 cm⁻¹ and of symmetry A′, has an efficiency of 7791 × 10⁻⁹ per cm and steradian, and 40% of the area of all the transverse lines above 50 cm⁻¹. Together, they have 19384 × 10⁻⁹ per cm and steradian.", "In the vibration at 188 cm⁻¹, with the largest move of an atom taken as 0.1 Å, the first-order changes of length include +0.01 to +0.04 Å for Ag–S (2.50 to 2.54 Å long, and changing most at 2.50), −0.11 to −0.07 Å for In–Se (2.58 to 2.59 Å long) and +0.05 to +0.07 Å for Ag–Se (2.64 to 2.70 Å long, and changing most at 2.70).", "With a least direct gap of only 0.61 eV in r²SCAN+rVV10, the Raman strengths are rough, and in our test a gap of 1.2 eV gave ZnO the wrong strongest line. They grow fast as a gap narrows, so any error in the gap shows in them, and a laser of 2.33 eV that is near the real gap, or above it, gives other strengths, by resonance.", "Polar modes are given at their transverse frequencies, with only the Raman area that is scattered within about 15 cm⁻¹ of those. Their longitudinal and oblique waves scatter at other frequencies, up to 336 cm⁻¹, and are left out of the lines, the total and the shares.", "A separate calculation of its harmonic spectrum, by frozen waves, found no imaginary mode at its own wavevectors."]}, "run_times": {"this_property": ["r²SCAN+rVV10 finite-difference Γ-point phonons with their ground state (8 atoms, 200 k-points): 3.2 min on 16 vCPUs (AMD EPYC).", "r²SCAN DFPT permittivity and Born charges with their ground state (8 atoms, 200 k-points, further k-points of its own for the field's response): 95 s on 16 vCPUs (AMD EPYC).", "r²SCAN DFPT Raman tensors and χ⁽²⁾ with their ground state (8 atoms, 4×4×4 k-mesh, 294-point k-mesh for the density and further k-points of its own for the field's response): 8.4 min on 16 vCPUs (AMD EPYC).", "Together these used 3.5 vCPU-hours."]}}